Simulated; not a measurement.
{"formula": "CoAlTeO6", "space_group": "C2/c", "property": "orbital make-up of the electronic states", "method": {"name": "r²SCAN+U (U = 2.3 eV on Co), with Löwdin's projections of the states", "program": "our DFT code", "known_error": "In our tests on eleven compounds of Cr to Ni, VASP's U, which acts on other orbitals than our DFT code's, gave the d states 1 to 9 points more of the valence edge, in one made the lowest empty state another band's, and moved the d states' centre up by up to 0.4 eV and the anion's p down by up to 0.6 in the five where those were compared, while another choice of orbitals often changes a share by 10 to 60% of itself."}, "notes": ["Our DFT code projects the states on free atoms' orbitals, made orthogonal by Löwdin's method, and our own script averages over energy, so counts and shares are approximate.", "A shell's centre is the mean energy of the middle 80% of its filled states, over all its element's atoms, and its marks are the means around their 10% and 90% points. Its count includes its share of the bonds, so a formally empty shell has one too.", "What a shell has below the lowest energy that is counted, as in the 2s bands of N, O and F, is left out, so its count can be short.", "Energies are from the valence-band top, and states are counted down to −12 eV, or −17 for Te 5s. A shell may have gaps between its marks, so its centre is a mean and needn't be a level. Weight in a distant band can pull a mark far out, and the centre too.", "The U lowers the filled states of the shell that it acts on and raises the empty ones, so these figures depend on its size.", "The shares of the highest filled and the lowest empty state are means over any states that are degenerate with them. Those within 0.3 eV can differ, since a flatter band nearby can outweigh that state.", "The rest of the states lies in shells that aren't named, such as most elements' outer s, or in no orbital, as between the atoms. Most metals' empty p shells aren't projected on, so their neighbours' counts and shares take in part of that weight.", "These states are calculated without spin–orbit coupling, which would split Te 5p.", "The remaining notes are on the crystal's structure and ground state.", "The crystal's structure is within 0.1 Å of space group P-31c.", "In our tests on oxides, the gap in r²SCAN with a U missed measured ones by 0.5 eV on average, and was about as often too wide as too narrow.", "r²SCAN+U can choose the wrong magnetic order, or give one to a crystal that really has none.", "With a U, an order of the d orbitals can distort a crystal far more than it really does."], "caution": "The crystal's structure or ground state is in some doubt; see the notes after the results.", "structure": {"cell": {"a": 4.897, "b": 8.546, "c": 8.689, "beta": 90.13}, "sites": [["Co", "4a", 0, 0, 0], ["Al", "4e", 0, 0.334, 0.25], ["Te", "4e", 0, 0.667, 0.25], ["O", "8f", 0.1562, 0.4986, 0.3682], ["O", "8f", 0.169, 0.1739, 0.3688], ["O", "8f", 0.1768, 0.1721, 0.868]], "relaxed_in": "r²SCAN+U (U = 2.3 eV on Co)", "starting_structure": "a calculated one from the Alexandria database"}, "values": {"filled_shells": {"Co 3d": {"electrons_per_atom": 6.7, "centre_eV": -4.91, "lower_mark_eV": -7.0, "upper_mark_eV": -1.4}, "Al 3p": {"electrons_per_atom": 0.6, "centre_eV": -4.07, "lower_mark_eV": -6.3, "upper_mark_eV": -2.1}, "Te 5s": {"electrons_per_atom": 0.7, "centre_eV": -9.69, "lower_mark_eV": -9.9, "upper_mark_eV": -7.5}, "Te 5p": {"electrons_per_atom": 1.2, "centre_eV": -5.52, "lower_mark_eV": -6.8, "upper_mark_eV": -3.2}, "O 2p": {"electrons_per_atom": 5.1, "centre_eV": -2.81, "lower_mark_eV": -6.2, "upper_mark_eV": -0.6}}, "shares_within_0.3_eV_of_the_valence_band_top_percent": {"O 2p": 94, "Co 3d": 5, "the rest": 1}, "shares_within_0.3_eV_of_the_conduction_band_bottom_percent": {"Co 3d": 76, "O 2p": 22, "the rest": 1}, "shares_of_the_highest_filled_state_percent": {"O 2p": 90, "Co 3d": 8, "the rest": 1}, "shares_of_the_lowest_empty_state_percent": {"Co 3d": 75, "O 2p": 22, "Te 5s": 1, "the rest": 2}}, "ground_state": {"method": "r²SCAN+U", "program": "our DFT code", "energy_above_hull_meV_per_atom": 108, "magnetic_order": "antiferromagnetic", "kind_of_order_is_decided_in_this_method": false}, "notes_on_the_results": {"notes": ["The remaining notes are on the crystal's structure and ground state.", "The crystal's relaxation began in space group P-31c with 18 atoms in the primitive cell, and didn't keep that symmetry.", "The electrons with a U may settle in several states, and this is the lowest that a search found in this cell."]}, "run_times": {"this_property": ["Our DFT code, r²SCAN+U single point with density of states (18 atoms, 108 k-points, 1,183-point k-mesh for the density of states, spin-polarised): 1.8 min on 16 vCPUs (AMD EPYC)."]}}